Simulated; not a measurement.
{"material": "amorphous Ti₀.₆Ga₀.₄O₁.₃₁N₀.₃₃ on GaN", "family": "amorphous insulators on GaN and silicon carbide", "design": {"channel": "GaN", "host": "Ti", "guest": "Ga", "share": 0.4, "nitrogen": 0.2}, "what": "one periodic stack of amorphous Ti₀.₆Ga₀.₄O₁.₃₁N₀.₃₃ and GaN(0001), with two interfaces", "formula": "Ga138Ti27H18N136O66", "method": "Quenched from the melt with the learned potential PET-MAD, and partly relaxed in r²SCAN with the channel's inner planes held. The barriers use this stack's line-up, HSE06 edges for the channel, and dielectric-dependent PBE0 edges for the vibrating glass. The channel is two mirrored halves, whose backs are capped with hydrogen and face each other across a gap.", "check_against_measurements": {"summary": "Barriers for holes were compared with 18 photoemission values from three groups, mostly of simple oxides on GaN. A change of insulator within one group's values was 0.63 eV off, against 1.03 eV for predicting no change, but among the metal oxides alone it was hardly better than predicting no change. Barriers for electrons failed the same check (1.6 eV off, no better than no change), and oxynitrides, the interface's own dipole and the other properties are unchecked.", "properties": {"barrier for holes": {"bar": "missed, with an error in a change of 0.63 eV, where 0.5 was allowed and predicting no change gives 1.03", "least_change_taken_as_resolved": "0.65 eV"}}, "failed": {"barrier for electrons": "an error in a change of 1.63 eV, against a bar of 0.50 and 1.60 for predicting no change"}}, "known_limit": "Against 12 measured cases on GaN and SiC, ten of this method's conduction edges were within about 0.8 eV, as often high as low. MgO's was about 3 eV too low, and that of an oxide of Al and Ti 1.5 eV too high. So a change in the barrier for electrons between insulators was no better than predicting none.", "caveats": ["By our own rule, a cell is partly crystallised if its cations' strongest Bragg peak is over half a perfect crystal's. Glassy ones have 0.15 to 0.4 of it, and some lie between.", "The hybrid's gaps of these glasses can miss those of real films by about 2 eV either way. Silica's is 9.9 eV against a measured 8.9 (Afanas'ev and Stesmans, 2000), and MgO's barriers on GaN are 2.3 eV for holes and 0.1 for electrons, against a measured 1.2 and 2.8 (Supardan and colleagues, 2019)."], "against_photoemission": "This very pair wasn't compared. In the check's TiO₂ on GaN, the insulator's conduction edge over the channel's valence edge is 0.53 eV above one group's measured value, and the barrier for holes is 0.34 eV above one group's measured value. Nitrogen moves the valence edge, and this design may miss by another amount.", "quench_ps": 13.8, "partly_crystallised": false, "strongest_bragg_peak_of_the_cations": 0.233, "barriers_ev": {"electrons": 0.847, "holes": 0.044}, "r2scan_gap_at_one_k_point_ev": 1.168, "largest_force_left_ev_angstrom": 0.063, "structure_from_learned_potential": {"lattice_angstrom": [[9.567, 5.524, 0.0], [-9.567, 5.524, 0.0], [0.0, 0.0, 45.933]], "sites_fractional": [["Ga", 1.0, 0.5005, 0.6109], ["Ga", 0.1599, 0.8284, 0.6099], ["Ga", 0.0052, 0.003, 0.6126], ["Ga", 0.1611, 0.3331, 0.6087], ["Ga", 0.3326, 0.6669, 0.6068], ["Ga", 0.3299, 0.1731, 0.6113], ["Ga", 0.4962, 0.5034, 0.6112], ["Ga", 0.6695, 0.834, 0.6108], ["Ga", 0.4915, 0.9938, 0.6107], ["Ga", 0.6654, 0.3333, 0.6056], ["Ga", 0.8316, 0.6681, 0.6103], ["Ga", 0.8304, 0.1612, 0.614], ["N", 0.1635, 0.6654, 0.595], ["N", 0.3282, 0.0018, 0.598], ["N", 0.1654, 0.1694, 0.5957], ["N", 0.332, 0.4987, 0.5953], ["N", 0.5032, 0.8352, 0.5965], ["N", 0.5005, 0.3374, 0.5976], ["N", 0.6639, 0.6644, 0.5969], ["N", 0.8352, 0.9998, 0.5972], ["N", 0.6619, 0.1638, 0.5983], ["N", 0.8325, 0.4995, 0.597], ["N", 0.997, 0.8329, 0.5964], ["N", 0.9906, 0.3296, 0.5973], ["Ga", 0.1658, 0.6666, 0.5533], ["Ga", 0.3323, 0.0003, 0.5548], ["Ga", 0.1657, 0.1662, 0.554], ["Ga", 0.3332, 0.4993, 0.5534], ["Ga", 0.5015, 0.834, 0.5539], ["Ga", 0.4987, 0.3339, 0.554], ["Ga", 0.6663, 0.6665, 0.5543], ["Ga", 0.8344, 0.0003, 0.555], ["Ga", 0.6669, 0.1651, 0.5544], ["Ga", 0.8348, 0.5012, 0.5538], ["Ga", 0.9997, 0.8342, 0.5543], ["Ga", 0.9981, 0.3323, 0.5546], ["N", 0.0, 0.5, 0.5404], ["N", 0.1667, 0.8333, 0.5404], ["N", 0.0, 0.0, 0.5404], ["N", 0.1667, 0.3333, 0.5404], ["N", 0.3333, 0.6667, 0.5404], ["N", 0.3333, 0.1667, 0.5404], ["N", 0.5, 0.5, 0.5404], ["N", 0.6667, 0.8333, 0.5404], ["N", 0.5, 0.0, 0.5404], ["N", 0.6667, 0.3333, 0.5404], ["N", 0.8333, 0.6667, 0.5404], ["N", 0.8333, 0.1667, 0.5404], ["Ga", 0.0, 0.5, 0.4978], ["Ga", 0.1667, 0.8333, 0.4978], ["Ga", 0.0, 0.0, 0.4978], ["Ga", 0.1667, 0.3333, 0.4978], ["Ga", 0.3333, 0.6667, 0.4978], ["Ga", 0.3333, 0.1667, 0.4978], ["Ga", 0.5, 0.5, 0.4978], ["Ga", 0.6667, 0.8333, 0.4978], ["Ga", 0.5, 0.0, 0.4978], ["Ga", 0.6667, 0.3333, 0.4978], ["Ga", 0.8333, 0.6667, 0.4978], ["Ga", 0.8333, 0.1667, 0.4978], ["N", 0.1667, 0.6667, 0.4838], ["N", 0.3333, 1.0, 0.4838], ["N", 0.1667, 0.1667, 0.4838], ["N", 0.3333, 0.5, 0.4838], ["N", 0.5, 0.8333, 0.4838], ["N", 0.5, 0.3333, 0.4838], ["N", 0.6667, 0.6667, 0.4838], ["N", 0.8333, 1.0, 0.4838], ["N", 0.6667, 0.1667, 0.4838], ["N", 0.8333, 0.5, 0.4838], ["N", 0.0, 0.8333, 0.4838], ["N", 1.0, 0.3333, 0.4838], ["Ga", 0.1667, 0.6667, 0.4412], ["Ga", 0.3333, 1.0, 0.4412], ["Ga", 0.1667, 0.1667, 0.4412], ["Ga", 0.3333, 0.5, 0.4412], ["Ga", 0.5, 0.8333, 0.4412], ["Ga", 0.5, 0.3333, 0.4412], ["Ga", 0.6667, 0.6667, 0.4412], ["Ga", 0.8333, 1.0, 0.4412], ["Ga", 0.6667, 0.1667, 0.4412], ["Ga", 0.8333, 0.5, 0.4412], ["Ga", 0.0, 0.8333, 0.4412], ["Ga", 1.0, 0.3333, 0.4412], ["N", 0.0, 0.5, 0.4273], ["N", 0.1667, 0.8333, 0.4273], ["N", 0.0, 0.0, 0.4273], ["N", 0.1667, 0.3333, 0.4273], ["N", 0.3333, 0.6667, 0.4273], ["N", 0.3333, 0.1667, 0.4273], ["N", 0.5, 0.5, 0.4273], ["N", 0.6667, 0.8333, 0.4273], ["N", 0.5, 0.0, 0.4273], ["N", 0.6667, 0.3333, 0.4273], ["N", 0.8333, 0.6667, 0.4273], ["N", 0.8333, 0.1667, 0.4273], ["Ga", 0.0, 0.5, 0.3847], ["Ga", 0.1667, 0.8333, 0.3847], ["Ga", 0.0, 0.0, 0.3847], ["Ga", 0.1667, 0.3333, 0.3847], ["Ga", 0.3333, 0.6667, 0.3847], ["Ga", 0.3333, 0.1667, 0.3847], ["Ga", 0.5, 0.5, 0.3847], ["Ga", 0.6667, 0.8333, 0.3847], ["Ga", 0.5, 0.0, 0.3847], ["Ga", 0.6667, 0.3333, 0.3847], ["Ga", 0.8333, 0.6667, 0.3847], ["Ga", 0.8333, 0.1667, 0.3847], ["N", 0.1667, 0.6667, 0.3707], ["N", 0.3333, 1.0, 0.3707], ["N", 0.1667, 0.1667, 0.3707], ["N", 0.3333, 0.5, 0.3707], ["N", 0.5, 0.8333, 0.3707], ["N", 0.5, 0.3333, 0.3707], ["N", 0.6667, 0.6667, 0.3707], ["N", 0.8333, 1.0, 0.3707], ["N", 0.6667, 0.1667, 0.3707], ["N", 0.8333, 0.5, 0.3707], ["N", 0.0, 0.8333, 0.3707], ["N", 1.0, 0.3333, 0.3707], ["H", 0.3333, 1.0, 0.3485], ["H", 0.1667, 0.1667, 0.3485], ["H", 0.3333, 0.5, 0.3485], ["H", 0.5, 0.8333, 0.3485], ["H", 0.6667, 0.6667, 0.3485], ["H", 0.6667, 0.1667, 0.3485], ["H", 0.8333, 0.5, 0.3485], ["H", 0.0, 0.8333, 0.3485], ["H", 1.0, 0.3333, 0.3485], ["Ga", 0.9988, 0.492, 0.0008], ["Ga", 0.165, 0.8294, 0.0022], ["Ga", 0.9986, 0.9942, 0.0014], ["Ga", 0.1645, 0.3308, 0.0017], ["Ga", 0.3346, 0.6642, 0.9996], ["Ga", 0.3312, 0.1645, 0.0013], ["Ga", 0.5046, 0.495, 0.0003], ["Ga", 0.6686, 0.826, 0.0006], ["Ga", 0.4986, 0.9984, 0.9999], ["Ga", 0.6697, 0.3278, 0.9992], ["Ga", 0.8327, 0.6594, 0.9995], ["Ga", 0.8273, 0.1549, 0.0007], ["N", 0.167, 0.6608, 0.0139], ["N", 0.333, 0.9985, 0.0145], ["N", 0.1649, 0.1639, 0.0148], ["N", 0.336, 0.4983, 0.0128], ["N", 0.5013, 0.8312, 0.0128], ["N", 0.502, 0.3278, 0.0142], ["N", 0.6675, 0.6606, 0.0148], ["N", 0.8319, 0.993, 0.0151], ["N", 0.6646, 0.1611, 0.0143], ["N", 0.8333, 0.4944, 0.0142], ["N", 0.9975, 0.8271, 0.0141], ["N", 0.9948, 0.3235, 0.0144], ["Ga", 0.1667, 0.6654, 0.0566], ["Ga", 0.3339, 0.0004, 0.0569], ["Ga", 0.1665, 0.1663, 0.057], ["Ga", 0.3344, 0.5003, 0.0563], ["Ga", 0.5006, 0.8335, 0.0561], ["Ga", 0.5009, 0.3329, 0.0565], ["Ga", 0.6672, 0.666, 0.0568], ["Ga", 0.8332, 0.9993, 0.057], ["Ga", 0.6664, 0.1664, 0.0566], ["Ga", 0.8329, 0.4993, 0.0564], ["Ga", 0.999, 0.8322, 0.0567], ["Ga", 0.9988, 0.3318, 0.0568], ["N", 0.0, 0.5, 0.0705], ["N", 0.1667, 0.8333, 0.0705], ["N", 0.0, 0.0, 0.0705], ["N", 0.1667, 0.3333, 0.0705], ["N", 0.3333, 0.6667, 0.0705], ["N", 0.3333, 0.1667, 0.0705], ["N", 0.5, 0.5, 0.0705], ["N", 0.6667, 0.8333, 0.0705], ["N", 0.5, 0.0, 0.0705], ["N", 0.6667, 0.3333, 0.0705], ["N", 0.8333, 0.6667, 0.0705], ["N", 0.8333, 0.1667, 0.0705], ["Ga", 0.0, 0.5, 0.1131], ["Ga", 0.1667, 0.8333, 0.1131], ["Ga", 0.0, 0.0, 0.1131], ["Ga", 0.1667, 0.3333, 0.1131], ["Ga", 0.3333, 0.6667, 0.1131], ["Ga", 0.3333, 0.1667, 0.1131], ["Ga", 0.5, 0.5, 0.1131], ["Ga", 0.6667, 0.8333, 0.1131], ["Ga", 0.5, 0.0, 0.1131], ["Ga", 0.6667, 0.3333, 0.1131], ["Ga", 0.8333, 0.6667, 0.1131], ["Ga", 0.8333, 0.1667, 0.1131], ["N", 0.1667, 0.6667, 0.127], ["N", 0.3333, 1.0, 0.127], ["N", 0.1667, 0.1667, 0.127], ["N", 0.3333, 0.5, 0.127], ["N", 0.5, 0.8333, 0.127], ["N", 0.5, 0.3333, 0.127], ["N", 0.6667, 0.6667, 0.127], ["N", 0.8333, 1.0, 0.127], ["N", 0.6667, 0.1667, 0.127], ["N", 0.8333, 0.5, 0.127], ["N", 0.0, 0.8333, 0.127], ["N", 1.0, 0.3333, 0.127], ["Ga", 0.1667, 0.6667, 0.1696], ["Ga", 0.3333, 1.0, 0.1696], ["Ga", 0.1667, 0.1667, 0.1696], ["Ga", 0.3333, 0.5, 0.1696], ["Ga", 0.5, 0.8333, 0.1696], ["Ga", 0.5, 0.3333, 0.1696], ["Ga", 0.6667, 0.6667, 0.1696], ["Ga", 0.8333, 1.0, 0.1696], ["Ga", 0.6667, 0.1667, 0.1696], ["Ga", 0.8333, 0.5, 0.1696], ["Ga", 0.0, 0.8333, 0.1696], ["Ga", 1.0, 0.3333, 0.1696], ["N", 0.0, 0.5, 0.1836], ["N", 0.1667, 0.8333, 0.1836], ["N", 0.0, 0.0, 0.1836], ["N", 0.1667, 0.3333, 0.1836], ["N", 0.3333, 0.6667, 0.1836], ["N", 0.3333, 0.1667, 0.1836], ["N", 0.5, 0.5, 0.1836], ["N", 0.6667, 0.8333, 0.1836], ["N", 0.5, 0.0, 0.1836], ["N", 0.6667, 0.3333, 0.1836], ["N", 0.8333, 0.6667, 0.1836], ["N", 0.8333, 0.1667, 0.1836], ["Ga", 0.0, 0.5, 0.2262], ["Ga", 0.1667, 0.8333, 0.2262], ["Ga", 0.0, 0.0, 0.2262], ["Ga", 0.1667, 0.3333, 0.2262], ["Ga", 0.3333, 0.6667, 0.2262], ["Ga", 0.3333, 0.1667, 0.2262], ["Ga", 0.5, 0.5, 0.2262], ["Ga", 0.6667, 0.8333, 0.2262], ["Ga", 0.5, 0.0, 0.2262], ["Ga", 0.6667, 0.3333, 0.2262], ["Ga", 0.8333, 0.6667, 0.2262], ["Ga", 0.8333, 0.1667, 0.2262], ["N", 0.1667, 0.6667, 0.2401], ["N", 0.3333, 1.0, 0.2401], ["N", 0.1667, 0.1667, 0.2401], ["N", 0.3333, 0.5, 0.2401], ["N", 0.5, 0.8333, 0.2401], ["N", 0.5, 0.3333, 0.2401], ["N", 0.6667, 0.6667, 0.2401], ["N", 0.8333, 1.0, 0.2401], ["N", 0.6667, 0.1667, 0.2401], ["N", 0.8333, 0.5, 0.2401], ["N", 0.0, 0.8333, 0.2401], ["N", 1.0, 0.3333, 0.2401], ["H", 0.3333, 1.0, 0.2623], ["H", 0.1667, 0.1667, 0.2623], ["H", 0.3333, 0.5, 0.2623], ["H", 0.5, 0.8333, 0.2623], ["H", 0.6667, 0.6667, 0.2623], ["H", 0.6667, 0.1667, 0.2623], ["H", 0.8333, 0.5, 0.2623], ["H", 0.0, 0.8333, 0.2623], ["H", 1.0, 0.3333, 0.2623], ["O", 0.7884, 0.0354, 0.8033], ["N", 0.2815, 0.9968, 0.6944], ["O", 0.379, 0.3919, 0.7575], ["O", 0.4758, 0.5167, 0.6523], ["Ga", 0.3066, 0.3633, 0.6692], ["O", 0.7233, 0.5339, 0.9121], ["N", 0.8107, 0.1437, 0.7493], ["O", 0.8106, 0.3283, 0.7978], ["Ga", 0.3417, 0.6412, 0.7189], ["O", 0.4717, 0.9782, 0.6514], ["O", 0.1075, 0.4382, 0.8052], ["O", 0.8273, 0.6343, 0.9595], ["O", 0.6978, 0.8073, 0.9615], ["O", 0.0188, 0.5233, 0.6514], ["Ga", 0.5052, 0.3208, 0.9449], ["Ti", 0.5524, 0.5316, 0.826], ["Ti", 0.6699, 0.8512, 0.7916], ["Ti", 0.6018, 0.6648, 0.6776], ["Ti", 0.7047, 0.4261, 0.7034], ["Ga", 0.7775, 0.5482, 0.8728], ["Ti", 0.9349, 0.8481, 0.7352], ["O", 0.1014, 0.5408, 0.8528], ["Ga", 0.1825, 0.0637, 0.6739], ["O", 0.3384, 0.219, 0.8028], ["Ti", 0.2625, 0.4573, 0.7795], ["O", 0.3144, 0.1081, 0.8569], ["O", 0.1917, 0.8405, 0.9628], ["N", 0.9653, 0.9975, 0.8629], ["Ti", 0.6834, 0.6558, 0.9353], ["O", 0.2062, 0.4892, 0.9085], ["Ti", 0.7068, 0.966, 0.7296], ["O", 0.2847, 0.8319, 0.8035], ["O", 0.4855, 0.0035, 0.9581], ["Ga", 0.2697, 0.9677, 0.7336], ["N", 0.9482, 0.2461, 0.8594], ["Ti", 0.9456, 0.1146, 0.77], ["O", 0.5527, 0.1742, 0.7848], ["O", 0.378, 0.902, 0.7479], ["O", 0.7745, 0.097, 0.9615], ["Ga", 0.7933, 0.8368, 0.8721], ["O", 0.2148, 0.1944, 0.9059], ["O", 0.8216, 0.6811, 0.7502], ["Ga", 0.3037, 0.8667, 0.6737], ["O", 0.6165, 0.0296, 0.706], ["O", 0.5398, 0.4929, 0.9607], ["Ga", 0.0399, 0.3745, 0.9322], ["O", 0.0456, 0.1415, 0.8073], ["O", 0.345, 0.6909, 0.9581], ["N", 0.788, 0.4043, 0.8502], ["O", 0.236, 0.6996, 0.6959], ["N", 0.0014, 0.0119, 0.9603], ["N", 0.9258, 0.4306, 0.9083], ["Ti", 0.3737, 0.2626, 0.8787], ["Ti", 0.6457, 0.2844, 0.8198], ["O", 0.2117, 0.285, 0.855], ["Ti", 0.5607, 0.9634, 0.8775], ["O", 0.5114, 0.818, 0.8082], ["O", 0.6914, 0.7017, 0.8026], ["O", 0.5182, 0.7224, 0.7023], ["Ga", 0.1254, 0.3863, 0.8426], ["Ga", 0.8315, 0.4781, 0.9397], ["O", 0.5495, 0.1091, 0.84], ["O", 0.9826, 0.4649, 0.9614], ["N", 0.6478, 0.3441, 0.741], ["N", 0.9525, 0.6298, 0.8028], ["Ga", 0.8813, 0.0778, 0.8374], ["Ti", 0.9547, 0.4814, 0.8196], ["O", 0.1004, 0.8593, 0.7552], ["O", 0.8912, 0.5271, 0.7], ["Ga", 0.7195, 0.2404, 0.7601], ["O", 0.69, 0.9259, 0.8603], ["Ti", 0.6378, 0.1145, 0.6718], ["N", 0.0198, 0.0159, 0.6529], ["Ga", 0.7805, 0.6029, 0.7863], ["Ga", 0.6537, 0.1442, 0.9399], ["O", 0.6538, 0.2891, 0.6741], ["Ti", 0.1477, 0.1768, 0.9435], ["Ti", 0.0727, 0.6007, 0.8888], ["O", 0.325, 0.1988, 0.9612], ["O", 0.6949, 0.8157, 0.6508], ["Ti", 0.8473, 0.9893, 0.9401], ["O", 0.1701, 0.377, 0.6477], ["O", 0.2636, 0.4789, 0.6964], ["O", 0.3327, 0.1497, 0.7476], ["O", 0.1172, 0.3004, 0.7586], ["N", 0.669, 0.126, 0.8994], ["O", 0.5099, 0.603, 0.9153], ["O", 0.8315, 0.6464, 0.6502], ["Ti", 0.3741, 0.6406, 0.9191], ["O", 0.365, 0.8825, 0.8632], ["O", 0.8265, 0.9181, 0.7607], ["Ti", 0.4901, 0.2965, 0.7674], ["O", 0.5065, 0.4046, 0.856], ["O", 0.3873, 0.5066, 0.8127], ["O", 0.3235, 0.2151, 0.6498], ["O", 0.9693, 0.6735, 0.8795], ["O", 0.1575, 0.3353, 0.9609], ["O", 0.0567, 0.0637, 0.7438], ["Ti", 0.9707, 0.6737, 0.6735], ["Ti", 0.222, 0.2318, 0.738], ["N", 0.6168, 0.4342, 0.8007], ["N", 0.9768, 0.1689, 0.9207], ["Ti", 0.1939, 0.1291, 0.8243], ["O", 0.8124, 0.9181, 0.7053], ["O", 0.2194, 0.734, 0.9116], ["N", 0.7902, 0.1162, 0.654], ["O", 0.5751, 0.8444, 0.7566], ["O", 0.1576, 0.9471, 0.8201], ["O", 0.4821, 0.8345, 0.9082], ["O", 0.7921, 0.8304, 0.9127], ["Ga", 0.818, 0.2868, 0.8797], ["O", 0.9789, 0.8032, 0.7], ["Ti", 0.3548, 0.9777, 0.8348], ["Ti", 0.3939, 0.7991, 0.7756], ["Ti", 0.1849, 0.544, 0.6669], ["O", 0.4786, 0.2621, 0.9075], ["O", 0.7094, 0.6584, 0.8573], ["Ti", 0.05, 0.1639, 0.8828], ["Ti", 0.322, 0.84, 0.9419], ["Ga", 0.1082, 0.8049, 0.793], ["O", 0.1423, 0.8029, 0.6499], ["Ga", 0.8531, 0.9907, 0.6672], ["N", 0.3034, 0.6158, 0.759], ["N", 0.6679, 0.3117, 0.9571], ["O", 0.3246, 0.6736, 0.6463], ["O", 0.2247, 0.2277, 0.6985], ["O", 0.6406, 0.5491, 0.6984]]}, "structure_after_r2scan": {"lattice_angstrom": [[9.567, 5.524, 0.0], [-9.567, 5.524, 0.0], [0.0, 0.0, 45.933]], "sites_fractional": [["Ga", 0.0006, 0.5025, 0.6111], ["Ga", 0.1619, 0.8304, 0.6097], ["Ga", 0.0063, 0.0045, 0.6121], ["Ga", 0.162, 0.3345, 0.6088], ["Ga", 0.3335, 0.6672, 0.607], ["Ga", 0.3327, 0.1761, 0.6108], ["Ga", 0.497, 0.5025, 0.6106], ["Ga", 0.6709, 0.8347, 0.6106], ["Ga", 0.4933, 0.9954, 0.6101], ["Ga", 0.6671, 0.3339, 0.6152], ["Ga", 0.8335, 0.6679, 0.61], ["Ga", 0.8301, 0.1622, 0.6127], ["N", 0.1653, 0.667, 0.5952], ["N", 0.3294, 0.0032, 0.5978], ["N", 0.1671, 0.1714, 0.5955], ["N", 0.3329, 0.4996, 0.5951], ["N", 0.5041, 0.8355, 0.5965], ["N", 0.506, 0.3388, 0.5984], ["N", 0.6653, 0.6656, 0.5969], ["N", 0.8357, 0.0002, 0.5969], ["N", 0.6623, 0.1669, 0.5987], ["N", 0.8306, 0.497, 0.5982], ["N", 0.9984, 0.8338, 0.5963], ["N", 0.9926, 0.3318, 0.5972], ["Ga", 0.1657, 0.6665, 0.5535], ["Ga", 0.3325, 0.0006, 0.5547], ["Ga", 0.1662, 0.1668, 0.5539], ["Ga", 0.3334, 0.4993, 0.5535], ["Ga", 0.5016, 0.8342, 0.554], ["Ga", 0.5019, 0.3343, 0.5552], ["Ga", 0.6665, 0.6666, 0.5544], ["Ga", 0.8344, 0.0005, 0.5548], ["Ga", 0.6668, 0.1678, 0.5554], ["Ga", 0.8324, 0.4986, 0.5551], ["Ga", 0.9997, 0.834, 0.5543], ["Ga", 0.9984, 0.3328, 0.5546], ["N", 0.0, 0.5, 0.5404], ["N", 0.1667, 0.8333, 0.5404], ["N", 0.0, 0.0, 0.5404], ["N", 0.1667, 0.3333, 0.5404], ["N", 0.3333, 0.6667, 0.5404], ["N", 0.3333, 0.1667, 0.5404], ["N", 0.5, 0.5, 0.5404], ["N", 0.6667, 0.8333, 0.5404], ["N", 0.5, 0.0, 0.5404], ["N", 0.6667, 0.3333, 0.5404], ["N", 0.8333, 0.6667, 0.5404], ["N", 0.8333, 0.1667, 0.5404], ["Ga", 0.0, 0.5, 0.4978], ["Ga", 0.1667, 0.8333, 0.4978], ["Ga", 0.0, 0.0, 0.4978], ["Ga", 0.1667, 0.3333, 0.4978], ["Ga", 0.3333, 0.6667, 0.4978], ["Ga", 0.3333, 0.1667, 0.4978], ["Ga", 0.5, 0.5, 0.4978], ["Ga", 0.6667, 0.8333, 0.4978], ["Ga", 0.5, 0.0, 0.4978], ["Ga", 0.6667, 0.3333, 0.4978], ["Ga", 0.8333, 0.6667, 0.4978], ["Ga", 0.8333, 0.1667, 0.4978], ["N", 0.1667, 0.6667, 0.4838], ["N", 0.3333, 1.0, 0.4838], ["N", 0.1667, 0.1667, 0.4838], ["N", 0.3333, 0.5, 0.4838], ["N", 0.5, 0.8333, 0.4838], ["N", 0.5, 0.3333, 0.4838], ["N", 0.6667, 0.6667, 0.4838], ["N", 0.8333, 1.0, 0.4838], ["N", 0.6667, 0.1667, 0.4838], ["N", 0.8333, 0.5, 0.4838], ["N", 0.0, 0.8333, 0.4838], ["N", 1.0, 0.3333, 0.4838], ["Ga", 0.1667, 0.6667, 0.4412], ["Ga", 0.3333, 1.0, 0.4412], ["Ga", 0.1667, 0.1667, 0.4412], ["Ga", 0.3333, 0.5, 0.4412], ["Ga", 0.5, 0.8333, 0.4412], ["Ga", 0.5, 0.3333, 0.4412], ["Ga", 0.6667, 0.6667, 0.4412], ["Ga", 0.8333, 1.0, 0.4412], ["Ga", 0.6667, 0.1667, 0.4412], ["Ga", 0.8333, 0.5, 0.4412], ["Ga", 0.0, 0.8333, 0.4412], ["Ga", 1.0, 0.3333, 0.4412], ["N", 0.0, 0.5, 0.4273], ["N", 0.1667, 0.8333, 0.4273], ["N", 0.0, 0.0, 0.4273], ["N", 0.1667, 0.3333, 0.4273], ["N", 0.3333, 0.6667, 0.4273], ["N", 0.3333, 0.1667, 0.4273], ["N", 0.5, 0.5, 0.4273], ["N", 0.6667, 0.8333, 0.4273], ["N", 0.5, 0.0, 0.4273], ["N", 0.6667, 0.3333, 0.4273], ["N", 0.8333, 0.6667, 0.4273], ["N", 0.8333, 0.1667, 0.4273], ["Ga", 0.0, 0.5, 0.3847], ["Ga", 0.1667, 0.8333, 0.3847], ["Ga", 0.0, 0.0, 0.3847], ["Ga", 0.1667, 0.3333, 0.3847], ["Ga", 0.3333, 0.6667, 0.3847], ["Ga", 0.3333, 0.1667, 0.3847], ["Ga", 0.5, 0.5, 0.3847], ["Ga", 0.6667, 0.8333, 0.3847], ["Ga", 0.5, 0.0, 0.3847], ["Ga", 0.6667, 0.3333, 0.3847], ["Ga", 0.8333, 0.6667, 0.3847], ["Ga", 0.8333, 0.1667, 0.3847], ["N", 0.1667, 0.6667, 0.3707], ["N", 0.3333, 1.0, 0.3707], ["N", 0.1667, 0.1667, 0.3707], ["N", 0.3333, 0.5, 0.3707], ["N", 0.5, 0.8333, 0.3707], ["N", 0.5, 0.3333, 0.3707], ["N", 0.6667, 0.6667, 0.3707], ["N", 0.8333, 1.0, 0.3707], ["N", 0.6667, 0.1667, 0.3707], ["N", 0.8333, 0.5, 0.3707], ["N", 0.0, 0.8333, 0.3707], ["N", 1.0, 0.3333, 0.3707], ["H", 0.3333, 1.0, 0.3485], ["H", 0.1667, 0.1667, 0.3485], ["H", 0.3333, 0.5, 0.3485], ["H", 0.5, 0.8333, 0.3485], ["H", 0.6667, 0.6667, 0.3485], ["H", 0.6667, 0.1667, 0.3485], ["H", 0.8333, 0.5, 0.3485], ["H", 0.0, 0.8333, 0.3485], ["H", 1.0, 0.3333, 0.3485], ["Ga", 0.9995, 0.4955, 0.0006], ["Ga", 0.1664, 0.8331, 0.0018], ["Ga", 0.0007, 0.9992, 0.0004], ["Ga", 0.1661, 0.3351, 0.0013], ["Ga", 0.3356, 0.6681, 0.9996], ["Ga", 0.3331, 0.1692, 0.0006], ["Ga", 0.5061, 0.5004, 0.0], ["Ga", 0.6705, 0.8307, 0.0003], ["Ga", 0.5004, 0.0027, 0.9996], ["Ga", 0.6703, 0.3323, 0.9987], ["Ga", 0.8338, 0.6637, 0.9994], ["Ga", 0.8284, 0.1593, 0.0004], ["N", 0.168, 0.6645, 0.0138], ["N", 0.3344, 0.0026, 0.0141], ["N", 0.1672, 0.1681, 0.0146], ["N", 0.3374, 0.5025, 0.0129], ["N", 0.5027, 0.8353, 0.0128], ["N", 0.5031, 0.3325, 0.0139], ["N", 0.6691, 0.6651, 0.0148], ["N", 0.8341, 0.9977, 0.0148], ["N", 0.6659, 0.1656, 0.0141], ["N", 0.8342, 0.4982, 0.0141], ["N", 0.9993, 0.8318, 0.0138], ["N", 0.9963, 0.3273, 0.0143], ["Ga", 0.1667, 0.666, 0.0565], ["Ga", 0.3341, 0.0011, 0.0566], ["Ga", 0.1666, 0.1667, 0.0567], ["Ga", 0.3345, 0.5007, 0.0562], ["Ga", 0.5008, 0.834, 0.056], ["Ga", 0.501, 0.3333, 0.0563], ["Ga", 0.6673, 0.6665, 0.0566], ["Ga", 0.8335, 0.9999, 0.0567], ["Ga", 0.6666, 0.167, 0.0564], ["Ga", 0.8329, 0.4997, 0.0563], ["Ga", 0.9991, 0.8328, 0.0565], ["Ga", 0.999, 0.3321, 0.0566], ["N", 0.0, 0.5, 0.0705], ["N", 0.1667, 0.8333, 0.0705], ["N", 0.0, 0.0, 0.0705], ["N", 0.1667, 0.3333, 0.0705], ["N", 0.3333, 0.6667, 0.0705], ["N", 0.3333, 0.1667, 0.0705], ["N", 0.5, 0.5, 0.0705], ["N", 0.6667, 0.8333, 0.0705], ["N", 0.5, 0.0, 0.0705], ["N", 0.6667, 0.3333, 0.0705], ["N", 0.8333, 0.6667, 0.0705], ["N", 0.8333, 0.1667, 0.0705], ["Ga", 0.0, 0.5, 0.1131], ["Ga", 0.1667, 0.8333, 0.1131], ["Ga", 0.0, 0.0, 0.1131], ["Ga", 0.1667, 0.3333, 0.1131], ["Ga", 0.3333, 0.6667, 0.1131], ["Ga", 0.3333, 0.1667, 0.1131], ["Ga", 0.5, 0.5, 0.1131], ["Ga", 0.6667, 0.8333, 0.1131], ["Ga", 0.5, 0.0, 0.1131], ["Ga", 0.6667, 0.3333, 0.1131], ["Ga", 0.8333, 0.6667, 0.1131], ["Ga", 0.8333, 0.1667, 0.1131], ["N", 0.1667, 0.6667, 0.127], ["N", 0.3333, 1.0, 0.127], ["N", 0.1667, 0.1667, 0.127], ["N", 0.3333, 0.5, 0.127], ["N", 0.5, 0.8333, 0.127], ["N", 0.5, 0.3333, 0.127], ["N", 0.6667, 0.6667, 0.127], ["N", 0.8333, 1.0, 0.127], ["N", 0.6667, 0.1667, 0.127], ["N", 0.8333, 0.5, 0.127], ["N", 0.0, 0.8333, 0.127], ["N", 1.0, 0.3333, 0.127], ["Ga", 0.1667, 0.6667, 0.1696], ["Ga", 0.3333, 1.0, 0.1696], ["Ga", 0.1667, 0.1667, 0.1696], ["Ga", 0.3333, 0.5, 0.1696], ["Ga", 0.5, 0.8333, 0.1696], ["Ga", 0.5, 0.3333, 0.1696], ["Ga", 0.6667, 0.6667, 0.1696], ["Ga", 0.8333, 1.0, 0.1696], ["Ga", 0.6667, 0.1667, 0.1696], ["Ga", 0.8333, 0.5, 0.1696], ["Ga", 0.0, 0.8333, 0.1696], ["Ga", 1.0, 0.3333, 0.1696], ["N", 0.0, 0.5, 0.1836], ["N", 0.1667, 0.8333, 0.1836], ["N", 0.0, 0.0, 0.1836], ["N", 0.1667, 0.3333, 0.1836], ["N", 0.3333, 0.6667, 0.1836], ["N", 0.3333, 0.1667, 0.1836], ["N", 0.5, 0.5, 0.1836], ["N", 0.6667, 0.8333, 0.1836], ["N", 0.5, 0.0, 0.1836], ["N", 0.6667, 0.3333, 0.1836], ["N", 0.8333, 0.6667, 0.1836], ["N", 0.8333, 0.1667, 0.1836], ["Ga", 0.0, 0.5, 0.2262], ["Ga", 0.1667, 0.8333, 0.2262], ["Ga", 0.0, 0.0, 0.2262], ["Ga", 0.1667, 0.3333, 0.2262], ["Ga", 0.3333, 0.6667, 0.2262], ["Ga", 0.3333, 0.1667, 0.2262], ["Ga", 0.5, 0.5, 0.2262], ["Ga", 0.6667, 0.8333, 0.2262], ["Ga", 0.5, 0.0, 0.2262], ["Ga", 0.6667, 0.3333, 0.2262], ["Ga", 0.8333, 0.6667, 0.2262], ["Ga", 0.8333, 0.1667, 0.2262], ["N", 0.1667, 0.6667, 0.2401], ["N", 0.3333, 1.0, 0.2401], ["N", 0.1667, 0.1667, 0.2401], ["N", 0.3333, 0.5, 0.2401], ["N", 0.5, 0.8333, 0.2401], ["N", 0.5, 0.3333, 0.2401], ["N", 0.6667, 0.6667, 0.2401], ["N", 0.8333, 1.0, 0.2401], ["N", 0.6667, 0.1667, 0.2401], ["N", 0.8333, 0.5, 0.2401], ["N", 0.0, 0.8333, 0.2401], ["N", 1.0, 0.3333, 0.2401], ["H", 0.3333, 1.0, 0.2623], ["H", 0.1667, 0.1667, 0.2623], ["H", 0.3333, 0.5, 0.2623], ["H", 0.5, 0.8333, 0.2623], ["H", 0.6667, 0.6667, 0.2623], ["H", 0.6667, 0.1667, 0.2623], ["H", 0.8333, 0.5, 0.2623], ["H", 0.0, 0.8333, 0.2623], ["H", 1.0, 0.3333, 0.2623], ["O", 0.7898, 0.0611, 0.8036], ["N", 0.2905, 0.0117, 0.6936], ["O", 0.386, 0.4171, 0.7558], ["O", 0.4753, 0.5194, 0.6515], ["Ga", 0.3075, 0.3681, 0.6687], ["O", 0.7272, 0.5485, 0.9118], ["N", 0.8229, 0.1739, 0.7493], ["O", 0.8121, 0.3603, 0.7964], ["Ga", 0.346, 0.6515, 0.7189], ["O", 0.4766, 0.9818, 0.651], ["O", 0.112, 0.4596, 0.8054], ["O", 0.8284, 0.6421, 0.9595], ["O", 0.703, 0.8177, 0.9613], ["O", 0.0248, 0.5305, 0.6513], ["Ga", 0.5068, 0.3331, 0.944], ["Ti", 0.5627, 0.5558, 0.824], ["Ti", 0.678, 0.8782, 0.7912], ["Ti", 0.5951, 0.6695, 0.6764], ["Ti", 0.7061, 0.4352, 0.697], ["Ga", 0.781, 0.5632, 0.8724], ["Ti", 0.9415, 0.8756, 0.7343], ["O", 0.1014, 0.5589, 0.8532], ["Ga", 0.1849, 0.071, 0.6732], ["O", 0.3359, 0.2396, 0.801], ["Ti", 0.2721, 0.4783, 0.7795], ["O", 0.3112, 0.1255, 0.8572], ["O", 0.1923, 0.8438, 0.9623], ["N", 0.9686, 0.0144, 0.8629], ["Ti", 0.686, 0.6671, 0.9348], ["O", 0.208, 0.4937, 0.9087], ["Ti", 0.7207, 0.9988, 0.7298], ["O", 0.2943, 0.8583, 0.8027], ["O", 0.4876, 0.0108, 0.9581], ["Ga", 0.2763, 0.9902, 0.733], ["N", 0.9517, 0.2632, 0.8596], ["Ti", 0.9557, 0.1414, 0.7703], ["O", 0.5614, 0.2107, 0.7821], ["O", 0.3817, 0.9207, 0.7467], ["O", 0.7766, 0.1057, 0.9611], ["Ga", 0.7988, 0.8507, 0.8716], ["O", 0.218, 0.2106, 0.9049], ["O", 0.8257, 0.7094, 0.7488], ["Ga", 0.3091, 0.8771, 0.6743], ["O", 0.6337, 0.0634, 0.7046], ["O", 0.5394, 0.5029, 0.9603], ["Ga", 0.0392, 0.3835, 0.9315], ["O", 0.0454, 0.1608, 0.8079], ["O", 0.3457, 0.6967, 0.9583], ["N", 0.7933, 0.4243, 0.8492], ["O", 0.2397, 0.7075, 0.6955], ["N", 0.0075, 0.0222, 0.9594], ["N", 0.9276, 0.4449, 0.9079], ["Ti", 0.3796, 0.2872, 0.876], ["Ti", 0.6393, 0.3216, 0.8195], ["O", 0.2199, 0.3097, 0.8546], ["Ti", 0.5637, 0.9671, 0.8801], ["O", 0.5158, 0.8358, 0.8075], ["O", 0.7042, 0.7313, 0.8032], ["O", 0.5218, 0.7337, 0.702], ["Ga", 0.1253, 0.4051, 0.8428], ["Ga", 0.8321, 0.4874, 0.9393], ["O", 0.5386, 0.1424, 0.8349], ["O", 0.9818, 0.4697, 0.9612], ["N", 0.6496, 0.3544, 0.7343], ["N", 0.9606, 0.6551, 0.8017], ["Ga", 0.8812, 0.0945, 0.8379], ["Ti", 0.9578, 0.5016, 0.8177], ["O", 0.1067, 0.8862, 0.7547], ["O", 0.8901, 0.5349, 0.6985], ["Ga", 0.7289, 0.27, 0.759], ["O", 0.6937, 0.9388, 0.8604], ["Ti", 0.6444, 0.1262, 0.6685], ["N", 0.0217, 0.0208, 0.6522], ["Ga", 0.793, 0.6356, 0.785], ["Ga", 0.6556, 0.1535, 0.9395], ["O", 0.6654, 0.3093, 0.6592], ["Ti", 0.1545, 0.1896, 0.9426], ["Ti", 0.0721, 0.6171, 0.8886], ["O", 0.3277, 0.2061, 0.9606], ["O", 0.697, 0.82, 0.6509], ["Ti", 0.852, 0.0002, 0.9398], ["O", 0.1708, 0.382, 0.6477], ["O", 0.2686, 0.4858, 0.6972], ["O", 0.34, 0.1752, 0.7453], ["O", 0.1256, 0.3247, 0.759], ["N", 0.669, 0.1412, 0.8987], ["O", 0.5115, 0.6126, 0.9145], ["O", 0.8389, 0.6552, 0.65], ["Ti", 0.3725, 0.6452, 0.9192], ["O", 0.3856, 0.9099, 0.8631], ["O", 0.8357, 0.9463, 0.761], ["Ti", 0.5022, 0.3226, 0.7628], ["O", 0.5228, 0.4019, 0.849], ["O", 0.3965, 0.5299, 0.8127], ["O", 0.325, 0.2212, 0.6491], ["O", 0.9715, 0.6935, 0.88], ["O", 0.1618, 0.3445, 0.9608], ["O", 0.0637, 0.0899, 0.7437], ["Ti", 0.9785, 0.691, 0.6737], ["Ti", 0.2275, 0.2564, 0.7367], ["N", 0.6241, 0.4676, 0.796], ["N", 0.9766, 0.1789, 0.9204], ["Ti", 0.1973, 0.1501, 0.8235], ["O", 0.8272, 0.9479, 0.7062], ["O", 0.2288, 0.7416, 0.9108], ["N", 0.7919, 0.1181, 0.6528], ["O", 0.5851, 0.8758, 0.756], ["O", 0.1613, 0.9671, 0.8199], ["O", 0.4884, 0.8452, 0.9105], ["O", 0.7926, 0.8406, 0.9123], ["Ga", 0.8183, 0.3033, 0.8786], ["O", 0.9833, 0.8195, 0.6994], ["Ti", 0.3571, 0.999, 0.8347], ["Ti", 0.403, 0.8225, 0.7748], ["Ti", 0.1873, 0.5492, 0.6672], ["O", 0.484, 0.2943, 0.9056], ["O", 0.7083, 0.6702, 0.8574], ["Ti", 0.0529, 0.1804, 0.8826], ["Ti", 0.3258, 0.8477, 0.9418], ["Ga", 0.1169, 0.829, 0.7922], ["O", 0.1483, 0.8123, 0.6499], ["Ga", 0.8573, 0.9969, 0.667], ["N", 0.313, 0.6367, 0.759], ["N", 0.6672, 0.3201, 0.9564], ["O", 0.3296, 0.6753, 0.6465], ["O", 0.2209, 0.2328, 0.6974], ["O", 0.6438, 0.5581, 0.6965]]}, "definitions": "The barrier for holes is the channel's valence edge less the insulator's, and that for electrons is the insulator's conduction edge less the channel's. By our own rule, the glass's valence edge passes over one filled level for every 20 anions, which in oxides usually puts it 0.2 to 0.7 eV under the highest, and with nitrogen can put it further. Its conduction edge passes over up to as many empty levels that are spread over fewer than ten atoms.", "run_times": ["r²SCAN and HSE06 on the channel's crystal (4 atoms): 11 s on 16 vCPUs (Intel Xeon).", "melt, quench and vibrations of the glass with PET-MAD, 6 runs (113 atoms): 3,117 to 3,287 s each on 4 vCPUs (AMD EPYC).", "r²SCAN relaxation of the glass in the DFT code, 6 runs (113 atoms): 217 to 838 s each on 16 vCPUs (AMD EPYC, Intel Xeon).", "levels of the glass in the DFT code, once with HSE06 and twice with dielectric-dependent PBE0, 6 runs (113 atoms): 338 to 875 s each on 16 vCPUs (AMD EPYC, Intel Xeon).", "melt and quench of the insulator on the channel with PET-MAD, 10 runs (295 atoms): 1,272 to 5,015 s each on 16 vCPUs (AMD EPYC).", "r²SCAN relaxation of the stack in the DFT code, 10 runs (385 atoms): 365 to 771 s each on 16 vCPUs (AMD EPYC, Intel Xeon)."]}